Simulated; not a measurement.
{"formula": "Na3UCl7", "space_group": "P1", "property": "effective masses", "method": {"name": "r²SCAN+U without spin–orbit coupling or phonons, as the bare bands' conductivity masses, averaged over each edge's carriers at 300 K", "program": "The DFT code and BoltzTraP2 26.3.1"}, "notes": ["A carrier's mass is the harmonic mean over directions.", "The distance to the next band is the least at one k-point, among the states within 0.1 eV of the edge.", "A density-of-states mass is that of one band with both spins which would hold as many carriers.", "The moments are held in their order, which a real crystal may have lost at 300 K. Another order, even of nearly the same energy, can halve or double a heavy mass.", "Values are capped at 50 mₑ. A heavier mass is only rough, and the interpolation's noise can make it far too light.", "These masses can depend strongly on the U, and with the same U two codes differed by a quarter in one of our tests. Real carriers in such a crystal may hop as small polarons, which are left out.", "In reality an actinide's 5f bands are much changed by spin–orbit coupling and by correlation, which are left out, so the figures for any edge that is made of them are only a rough guide.", "Coordinates of k are in the reciprocal axes of the conventional cell.", "The remaining notes are on the crystal's structure and ground state.", "The ground state's moments on uranium are the spins alone, without the orbital moments that spin–orbit coupling brings. The real moments on uranium, and their order, may be quite different, or they may vanish.", "An order of f orbitals can distort a crystal far more here than it really does.", "In our tests on UO₂, CeO₂ and CeF₃, the gap in r²SCAN+U was about 1 to 3 eV too narrow (against the measured gaps in Chen and Kaltsoyannis, J. Phys. Chem. C 126, 11426, 2022; Lukens et al., Chemical Science, 2023; and Itoh et al., Journal of Luminescence, 2009).", "With spin–orbit coupling a gap in r²SCAN+U is usually too narrow, so it needn't be nearer the real one than the gap without.", "r²SCAN+U can choose the wrong magnetic order, or give one to a crystal that really has none."], "caution": "Some of these results are doubtful; see the notes after them.", "values": {"electron_mass_mₑ": 39, "electron_masses_by_direction_mₑ": {"at 11° from [011]": 24, "at 17° from the normal to the bc plane": 39, "at 14° from [1−11]": "over 50"}, "electron_density_of_states_mass_mₑ": 9.5, "effective_density_of_conduction_states_at_300_K_per_cm3": 7.4e+20, "conduction_bottom_at": "zone-boundary point k = (0.5, 0, −0.5)", "distance_to_the_next_conduction_band_of_its_spin_eV": 0.2, "distance_to_the_conduction_bottom_of_the_other_spin_eV": 1.06, "hole_mass_mₑ": 39, "hole_masses_by_direction_mₑ": {"at 17° from [1−11]": 21, "at 20° from the normal to the ac plane": 41, "at 11° from [10−1]": "over 50"}, "hole_density_of_states_mass_mₑ": 11, "effective_density_of_valence_states_at_300_K_per_cm3": 8.7e+20, "valence_top_at": "zone-boundary point k = (0.5, 0.5, −0.5)", "distance_to_the_next_valence_band_of_its_spin_eV": 0.05, "distance_to_the_valence_top_of_the_other_spin_eV": 0.45}, "structure": {"cell": {"a": 6.841, "b": 6.894, "c": 7.174, "alpha": 106.12, "beta": 108.53, "gamma": 99.52}, "sites": [["Na", "1a", 0, 0, 0], ["Na", "1a", 0.1984, 0.667, 0.3843], ["Na", "1a", 0.6846, 0.1859, 0.3736], ["U", "1a", 0.5031, 0.511, 0.9252], ["Cl", "1a", 0.1019, 0.4497, 0.6446], ["Cl", "1a", 0.3407, 0.8206, 0.1074], ["Cl", "1a", 0.3491, 0.3404, 0.1574], ["Cl", "1a", 0.4354, 0.1488, 0.6238], ["Cl", "1a", 0.6393, 0.6955, 0.6953], ["Cl", "1a", 0.8229, 0.3342, 0.0924], ["Cl", "1a", 0.8485, 0.8364, 0.2499]], "relaxed_in": "r²SCAN+U (U = 1 eV on uranium)", "starting_structure": "a calculated one from the Alexandria database"}, "ground_state": {"method": "r²SCAN+U", "program": "dft", "energy_above_hull_meV_per_atom": 33, "magnetic_order": "ferromagnetic", "kind_of_order_is_decided_in_this_method": false}, "notes_on_the_results": {"notes": ["Electrons, whose edge lies at the zone-boundary point k = (0.5, 0, −0.5): 24.5 mₑ at 11° from [011], 39.2 at 17° from the normal to the bc plane and 91 at 14° from [1−11], with a harmonic mean of 38.8. Their density-of-states mass, that of one band with both spins which would hold as many carriers as all their valleys do, is 9.55 mₑ. At the edge's own wavevector, the next band of its spin lies 0.30 eV higher. Among the states within 0.1 eV of the edge, that vertical distance falls to about 0.20 eV. The other spin's edge lies about 1.06 eV higher.", "Holes, whose edge lies at the zone-boundary point k = (0.5, 0.5, −0.5): 21.0 mₑ at 17° from [1−11], 40.9 at 20° from the normal to the ac plane and 180 at 11° from [10−1], with a harmonic mean of 38.6. Their density-of-states mass, that of one band with both spins which would hold as many carriers as all their valleys do, is 10.6 mₑ. At the edge's own wavevector, the next band of its spin lies 0.11 eV lower. Among the states within 0.1 eV of the edge, that vertical distance falls to about 0.05 eV. The other spin's edge lies about 0.45 eV lower.", "The gap of these bands, 1.76 eV, is well under HSE06's, 3.21, so their edges may be other states than the real ones, or have other shapes.", "The remaining notes are on the crystal's structure and ground state.", "The crystal's relaxation began in space group Cm with 11 atoms in the primitive cell, and didn't keep that symmetry.", "The magnetic order is undecided, since the lowest states are too close to rank with confidence."], "on_the_method": {"known_error": "We have no test on magnets or on bands as narrow as its electrons' and holes', whose masses depend strongly on the functional and the U, and whose real carriers often hop as small polarons."}}, "run_times": {"this_property": ["r²SCAN+U single point with band energies, 4 runs (11 atoms, 180 k-points, spin-polarised): from 1.7 min (bands at 90 k-points) to 3.8 min (bands at 320 k-points) on 16 vCPUs (Intel Xeon), summing to 10 min.", "BoltzTraP2, band interpolation and Boltzmann transport (11 atoms, 7 bands, 142 irreducible k-points): 3 s on 4 vCPUs (AMD EPYC).", "Together these used 2.7 vCPU-hours."]}}